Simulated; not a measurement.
{"formula": "SrMoF6", "space_group": "P-1", "property": "refractive index and optical absorption", "method": {"name": "r²SCAN+U by independent particles, moved to HSE06's gap, without excitons, local fields, phonons or spin–orbit coupling", "program": "dft", "known_error": "We have no test on magnets, and in our tests on 54 other crystals with direct gaps over 1.2 eV, it missed the refractive index measured below the gap by 3% on average."}, "notes": ["In a magnet one shift for all transitions is crude, and those within an ion's own shell, which colour many such crystals, are missing.", "The onsets share the error of HSE06's gap. In our one test on a magnet of a 4d or 5d metal HSE06's gap was about 2 eV wider than the measured one, and in 44 magnetic insulators of 3d metals it missed by 0.7 eV on average.", "The remaining notes are on the crystal's structure and ground state.", "The gap in r²SCAN+U may be too narrow, but a U on Mo or W can also open a gap in a crystal that is really a metal.", "r²SCAN+U can choose the wrong magnetic order, or give one to a crystal that really has none.", "With a U, an order of the d orbitals can distort a crystal far more than it really does."], "values": {"refractive_index_at_long_wavelengths": 1.64, "electronic_permittivity": 2.69, "refractive_index_at_589_nm": 1.66, "refractive_index_at_589_nm_by_polarisation": {"at 44° from c": 1.61, "at 39° from b": 1.66, "at 47° from a": 1.7}, "birefringence_at_long_wavelengths": 0.082, "birefringence_at_589_nm": 0.089, "abbe_number": null, "onset_of_direct_absorption_at_1_per_μm_eV": 4.59, "onset_above_band_gap_eV": 2.19, "onset_of_direct_absorption_at_10_per_μm_eV": 5.88, "direct_absorption_at_589_nm_per_μm": 0, "efficiency_of_an_ideal_solar_cell_0.5_μm_thick_by_direct_absorption_percent": 0.3}, "structure": {"cell": {"a": 4.583, "b": 4.828, "c": 4.863, "alpha": 96.38, "beta": 97, "gamma": 97.85}, "sites": [["Sr", "1a", 0, 0, 0], ["Mo", "1h", 0.5, 0.5, 0.5], ["F", "2i", 0.1519, 0.5666, 0.2608], ["F", "2i", 0.2615, 0.1578, 0.5692], ["F", "2i", 0.4443, 0.7484, 0.8455]], "relaxed_in": "r²SCAN+U (U = 2.7 eV on Mo)", "starting_structure": "a guess, made by putting other elements into another crystal's structure, and relaxing or resizing it with learned potentials"}, "ground_state": {"method": "r²SCAN+U", "program": "dft", "energy_above_hull_meV_per_atom": 0, "magnetic_order": "antiferromagnetic"}, "notes_on_the_results": {"notes": ["Every transition is moved up by 0.25 eV, which makes the least direct gap 2.41 eV, as in HSE06. That is also its band gap, to within 0.02 eV.", "The transition across r²SCAN+U's least direct gap is forbidden or nearly so: its Kane energy 2|p|²/m is under 0.01 eV. No transition at that point up to 3.0 eV higher has a mean Kane energy of 1 eV.", "Direct absorption that is under 1 per μm, but can still matter in a thick piece, begins at the least direct gap of 2.41 eV.", "The polarisations' onsets lie close together: their spread, from where one reaches 1 per μm to where all do, is 0.03 eV.", "Up to 9 eV, the mean ε₂, smoothed by 0.1 eV, has peaks of 0.37 at 5.1 eV, 0.93 at 6.1 eV, 1.6 at 7.3 eV and 1.2 at 8.2 eV.", "The mean index rises by 0.0119 from 656 to 486 nm, for an Abbe number of 55.4, which doesn't count, since the crystal absorbs at or near those wavelengths.", "Sunlight (AM1.5G) offers 7.5 mA/cm² above the band gap of 2.40 eV, of which a film 500 nm thick on a mirror, with no reflection at its front, absorbs 0.2. With only the radiative loss of a perfect absorber with that gap, a film's efficiency would be 0.3%.", "The remaining notes are on the crystal's structure and ground state.", "The crystal's relaxation began in space group R-3m with 8 atoms in the primitive cell, and didn't keep that symmetry."]}, "run_times": {"this_property": ["HSE06 single point with band energies, 2 runs (16 atoms, 36 k-points, bands at 7 k-points, spin-polarised): 28 to 75 s each on 16 vCPUs.", "PBEsol+U single point, 2 runs (16 atoms, 12 k-points, spin-polarised): 9 to 16 s each on 4 vCPUs (Intel Xeon).", "PBEsol+U search for the lowest filling of the orbitals (16 atoms, 12 k-points, spin-polarised, light settings): 66 s on 4 vCPUs (Intel Xeon).", "r²SCAN+U single point with independent-particle optics (16 atoms, 192 k-points, 133 bands, k·p interpolation between the k-points, spin-polarised): 83 s on 16 vCPUs (Intel Xeon).", "r²SCAN+U single point with independent-particle optics (16 atoms, 192 k-points, 1 k-point for the optics, 43 empty bands, spin-polarised): 60 s on 16 vCPUs (Intel Xeon).", "Together these used 72 vCPU-minutes."]}}